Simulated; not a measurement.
{"formula": "Mg3IrIn3", "space_group": "P6_3/mmc", "property": "electric field gradients and quadrupole couplings", "method": {"name": "r²SCAN", "program": "dft", "known_error": "These runs use's own PAW data, which differ from the ground state's."}, "notes": ["The gradients are for atoms at rest. Vzz is the tensor's principal value of largest size. A coupling is the size of eQVzz/h, for the isotope's tabulated quadrupole moment Q (Stone, IAEA, INDC(NDS)-0833, 2021).", "Spin–orbit coupling is left out, which can move the gradients at and beside Ir and In. In our tests it moved some heavy elements' by next to nothing, and Bi's in Bi₂Se₃ by over half."], "caution": "Some of these results are doubtful; see the notes after them.", "values": {"sites": {"Mg": {"Vzz_1e21_V_per_m2": 2.36, "asymmetry": 0.31, "isotope": "25Mg", "quadrupole_coupling_size_MHz": 11.4, "highest_NQR_line_MHz": 3.35}, "Ir": {"Vzz_1e21_V_per_m2": -7.09, "asymmetry": 0.0, "Vzz_axis": "along c", "isotope": "191Ir", "quadrupole_coupling_size_MHz": 140, "highest_NQR_line_MHz": 70.0}, "In": {"Vzz_1e21_V_per_m2": -6.45, "asymmetry": 0.48, "isotope": "115In", "quadrupole_coupling_size_MHz": 120, "highest_NQR_line_MHz": 19.7}}}, "structure": {"cell": {"a": 8.668, "c": 4.454}, "sites": [["Mg", "6h", 0.5571, 0.1142, 0.25], ["Ir", "2c", "1/3", "2/3", 0.25], ["In", "6h", 0.1489, 0.2978, 0.25]], "relaxed_in": "r²SCAN", "starting_structure": "a calculated one from the Alexandria database"}, "ground_state": {"method": "r²SCAN", "program": "dft", "energy_above_hull_meV_per_atom": 20, "magnetic_order": "none"}, "notes_on_the_results": {"notes": ["At Ir, a coarser mesh of k-points changes the gradient by 7%.", "By Löwdin's projections in the DFT code, Ir's d orbitals hold 8.56 electrons, and dxy + dx²−y² − (dxz + dyz)/2 − dz² is −0.15, with z along the axis of Vzz. These counts move charge from anions to cations, so they compare only between sites with like neighbours, and to about 0.03 electron. A positive imbalance makes Vzz more positive, but uneven p orbitals, which aren't counted, often outweigh it.", "The gradient at Ir is less sure than the known error says.", "At Mg and In, a coarser mesh of k-points may change the gradient by up to a quarter, or by 0.04 × 10²¹ V/m² where it is small."]}, "run_times": {"this_property": ["r²SCAN single point with electric field gradients (14 atoms, 896 k-points): 90 s on 4 vCPUs (Intel Xeon).", "r²SCAN single point with electric field gradients on a coarser k-mesh as a check (14 atoms, 396 k-points): 58 s on 4 vCPUs (Intel Xeon).", "r²SCAN single point (14 atoms, 396 k-points): 34 s on 4 vCPUs (AMD EPYC).", "Together these used 12 vCPU-minutes."]}}